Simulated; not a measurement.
{"formula": "NaVO2F2", "space_group": "P2_1", "property": "large polarons", "method": {"name": "r²SCAN, by Fröhlich's model and Feynman's solution of it, from the band masses, the Born charges and the vibrations at Γ", "program": "dft", "known_error": "In our tests on six simple semiconductors and halides, the electrons' coupling lay within 20% of the value that follows from measurements in five (listed by Devreese, arXiv:cond-mat/0004497) and was half of it in CuCl (whose measured phonon we took from memory), and holes, edges of d or f bands and compounds of Pb, Bi or Po weren't tested."}, "notes": ["Masses are in electron masses, at the polar phonons' energy from each band edge, and α is the Fröhlich coupling. The model leaves out short-range forces, which can trap a carrier whatever its α.", "Here k is in the reciprocal vectors of the cell that is given.", "The remaining notes are on the crystal's structure and ground state.", "In a chromate or an alkali metal's vanadate, the gap in r²SCAN can be too wide, as four were by 15 to 23% in our tests."], "caution": "Some of these results are doubtful; see the notes after them.", "structure": {"cell": {"a": 6.38, "b": 3.532, "c": 7.151, "beta": 109.55}, "sites": [["Na", "2a", 0.1294, 0, 0.2143], ["V", "2a", 0.3638, 0.0394, 0.7854], ["O", "2a", 0.2162, 0.0427, 0.5582], ["O", "2a", 0.4065, 0.5116, 0.8598], ["F", "2a", 0.1237, 0.9988, 0.8873], ["F", "2a", 0.3587, 0.4985, 0.2423]], "relaxed_in": "r²SCAN", "starting_structure": "a measured one from the Crystallography Open Database"}, "values": {"electron_frohlich_coupling": null, "electron_polaron_binding_meV": null, "electron_polaron_mass_m_e": null, "hole_frohlich_coupling": 6.61, "hole_polaron_binding_meV": null, "hole_polaron_mass_m_e": null, "mean_longitudinal_polar_phonon_meV": 64}, "ground_state": {"method": "r²SCAN", "program": "dft", "energy_above_hull_meV_per_atom": 0, "magnetic_order": "none"}, "notes_on_the_results": {"notes": ["ε∞ is 3.19 and ε₀ is 12.0, and 1/ε∞ − 1/ε₀, as a mean over directions, is 0.223. The longitudinal polar modes that screen most lie between 27 and 110 meV. One mean stands for them only roughly.", "Electrons, at the zone-boundary point k = (0.5, 0, 0): their bands are flat in some direction, so they have no mass, and the model doesn't apply.", "Holes, at a point near k = (0, 0.32, 0.5): the conductivity mass is 2.0, and α uses ⟨√m⟩² = 3.4. Summed over the polar modes, α is 6.61, and with a mean phonon of 61 meV the length √(ħ/2mω) is 4.3 Å. The polaron is bound by 458 meV, and its mass is 170. With the band's anisotropy, the coupling is taken to add to the polaron's mass as α = 9.54 would in a round band. By direction and band, the masses run from about 0.82 to 26 or more, so one mass stands for them only roughly. The polaron's binding and mass count as no value, since so strongly coupled a carrier may well trap itself and hop, which a large polaron's model doesn't describe."]}, "run_times": {"this_property": ["r²SCAN DFPT Γ-point phonons, permittivity and Born charges with their ground state (12 atoms, 60 k-points, further k-points of its own for the field's response): 30 s on 16 vCPUs (AMD EPYC).", "r²SCAN single point with band energies, 2 runs (12 atoms, 60 k-points): 8 s (bands at 1 k-point) and 33 s (bands at 105 k-points) on 4 vCPUs (Intel Xeon).", "r²SCAN single point with band energies (12 atoms, 60 k-points, bands at 197 k-points): 7 s on 16 vCPUs (AMD EPYC).", "Together these used 13 vCPU-minutes."]}}